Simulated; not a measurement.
{"formula": "Li2SrGeS4", "space_group": "I-42m", "property": "Pockels effect", "method": {"name": "r²SCAN perturbation theory for χ⁽²⁾, the Raman tensors, the Born charges and the vibrations at Γ, in a clamped cell at 0 K and at low optical frequency", "program": "The DFT code, with our own scripts for combining those by Veithen, Gonze and Ghosez's formula", "known_error": "In our tests on ten bulk crystals with gaps over 1.5 eV in r²SCAN, a main entry was typically 16% from the measured one and 0.6 to 1.3 times it, but three or four times off against films of AlN and GaN, and other entries were rougher."}, "notes": ["r is in Voigt's notation, with x, y and z along a, b and c. Symmetry gives the entries that aren't listed, and all change sign in the inverted crystal.", "Each largest value is over all polarisations of the light and directions of the field. The field's sense, which isn't given, is the one that makes r positive, and its parts' signs follow that.", "A field E changes the refractive index n by −n³rE/2.", "The remaining notes are on the crystal's structure and ground state.", "The gap in r²SCAN is typically 20 to 30% too narrow, by our tests."], "structure": {"cell": {"a": 6.56, "c": 7.822}, "sites": [["Li", "4d", 0, 0.5, 0.25], ["Sr", "2a", 0, 0, 0], ["Ge", "2b", 0, 0, 0.5], ["S", "8i", 0.1959, 0.1959, 0.3379]], "relaxed_in": "r²SCAN", "starting_structure": "a measured one from the Crystallography Open Database"}, "values": {"largest_r_pm_per_V": 1.78, "largest_n3r_pm_per_V": 17.2, "largest_n3r_over_the_permittivity_along_the_field_pm_per_V": 1.86, "of_the_largest_r": {"light_polarised": "at θ = 63° from z and φ = 45° from x", "field": "at θ = 40° from z and φ = 45° from x", "electrons_part_pm_per_V": 1.56, "ions_part_pm_per_V": 0.21, "clamped_permittivity_along_the_field": 9.41, "vibrations_that_give_most": [{"frequency_cm-1": 394, "part_pm_per_V": -0.46, "kinetic_energy": "72% on S and 27% on Ge"}, {"frequency_cm-1": 229, "part_pm_per_V": 0.4, "kinetic_energy": "44% on S, 31% on Ge and 23% on Li"}, {"frequency_cm-1": 193, "part_pm_per_V": 0.4, "kinetic_energy": "60% on S, 28% on Ge and 10% on Li"}]}, "of_the_largest_n3r_over_the_permittivity": {"light_polarised": "at θ = 57° from z and φ = 45° from x", "field": "at θ = 54° from z and φ = 45° from x", "refractive_index": 2.131, "r_pm_per_V": 1.76, "electrons_part_pm_per_V": 1.6, "ions_part_pm_per_V": 0.16, "clamped_permittivity_along_the_field": 9.14, "vibrations_that_give_most": [{"frequency_cm-1": 193, "part_pm_per_V": 0.55, "kinetic_energy": "60% on S, 28% on Ge and 10% on Li"}, {"frequency_cm-1": 396, "part_pm_per_V": -0.33, "kinetic_energy": "69% on S and 28% on Ge"}]}, "r_pm_per_V": {"r63": 1.71, "r41": 1.42}, "electrons_parts_pm_per_V": {"r63": 1.38, "r41": 1.39}, "ions_parts_pm_per_V": {"r63": 0.34, "r41": 0.02}, "refractive_indices_for_light_polarised": {"across c": 2.134, "along c": 2.124}}, "ground_state": {"method": "r²SCAN", "program": "dft", "energy_above_hull_meV_per_atom": 0, "magnetic_order": "none"}, "notes_on_the_results": {"notes": ["The electrons' response keeps r²SCAN's own gap, which is about 2.6 eV on its k-mesh, though a mesh can miss the band edges. The cell is clamped, as above its acoustic resonances, so the part that a piezoelectric strain adds is left out.", "The product n³r is largest for about the same light and field as r."]}, "run_times": {"this_property": ["r²SCAN DFPT Raman tensors and χ⁽²⁾ with their ground state (8 atoms, 4×4×4 k-mesh, further k-points of its own for the field's response): 18 s on 16 vCPUs (AMD EPYC).", "r²SCAN DFPT Γ-point phonons, permittivity and Born charges with their ground state (8 atoms, 5×5×5 k-mesh, further k-points of its own for the field's response): 18 s on 16 vCPUs (AMD EPYC).", "Together these used 9.6 vCPU-minutes."]}}